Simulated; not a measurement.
{"formula": "RbRhSeS", "space_group": "R3m", "property": "band gap", "method": {"name": "HSE06, without phonons or spin–orbit coupling, but for the values that name the coupling", "program": "dft", "known_error": "In our tests on 13 compounds of Ru, Rh or Os without moments, to which it gave under 2.3 eV, HSE06's gap was always wider than the measured one, by 0.35 eV on average."}, "notes": ["HSE06's band edges were sought on its k-mesh, at points where the ground state's bands lie at or near their edges, and where its own levels pointed to a narrower gap. So a place that symmetry doesn't fix is usually taken from those bands, and is only rough.", "Coordinates of k are in the reciprocal axes of the conventional cell."], "values": {"band_gap_eV": 1.98, "gap_type": "indirect", "valence_top_at": "near k = (0.14, 0, 1)", "conduction_bottom_at": "near k = (0.25, 0, 0.77)", "least_direct_gap_eV": 2.12, "least_direct_gap_at": "near k = (0.23, 0, 0.83)", "band_gap_with_spin_orbit_eV": 1.94}, "structure": {"cell": {"a": 3.791, "c": 21.77}, "sites": [["Rb", "3a", 0, 0, 0], ["Rh", "3a", 0, 0, 0.491], ["Se", "3a", 0, 0, 0.2138], ["S", "3a", 0, 0, 0.7731]], "relaxed_in": "r²SCAN", "starting_structure": "a calculated one from the Open Quantum Materials Database"}, "ground_state": {"method": "r²SCAN", "program": "dft", "energy_above_hull_meV_per_atom": 7, "band_gap_eV": 1.16, "magnetic_order": "none"}, "notes_on_the_results": {"notes": ["At their nearest, the two edges' k-points lie 0.21 Å⁻¹ apart.", "The gap with spin–orbit coupling is HSE06's, less the 0.04 eV that the coupling takes from the gap in r²SCAN on this structure."]}, "run_times": {"this_property": ["HSE06 single point with band energies (4 atoms, 196 k-points, bands at 3 k-points): 26 s on 16 vCPUs (Intel Xeon).", "r²SCAN+SOC single point with band energies (4 atoms, 108 k-points, with a search for the band edges over many further k-points): 11 s on 16 vCPUs (Intel Xeon).", "Together these used 9.9 vCPU-minutes.", "Of these, the runs added for a study of the band edges with spin–orbit coupling (methods run: r²SCAN+SOC) used 2.9 vCPU-minutes.", "A calculation may also rest on runs that weren't added for it."]}}